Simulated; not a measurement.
{"formula": "AuSe2Br6", "space_group": "P-1", "property": "relaxed structure and formation energy", "method": {"name": "r²SCAN+rVV10", "program": "dft", "known_error": "On crystals of molecules or chains in our tests, it missed measured formation enthalpies by 0.07 eV per atom and volumes by 3% on average. Its competing phases and elements may have used any of our builds. Put on one zero, their energies agreed within 0.13 meV per atom in nine of ten, but about one magnetic run in fifty ended in another state."}, "notes": ["The values with spin–orbit coupling rest on a further run, with no atom moved and the spins started along c. All the others leave it out.", "The hull is built from a list of measured and predicted phases of these elements, in the same method. Most of those were relaxed by a learned potential and then loosely by DFT, which in a few left the potential's cell as it was.", "In our tests the cohesive energies of 22 transition metals missed by 0.4 eV per atom on average, and a compound carries its elements' errors in proportion.", "The cohesive energy is relative to free atoms, and not to free molecules.", "A label such as Br1 counts that element's sites, in the structure's order.", "The formation energy is relative to fcc Au, trigonal Se and solid Br₂.", "Our list of phases has no other structure of this formula, so none was compared.", "Its gap is called direct or indirect in the zone of the magnetic cell, which is twice as large as the crystal's primitive cell and folds its bands.", "r²SCAN+rVV10 can choose the wrong magnetic order, or give one to a crystal that really has none."], "caution": "Some of these results are doubtful; see the notes after them.", "structure": {"cell": {"a": 4.247, "b": 7.681, "c": 8.828, "alpha": 103.23, "beta": 99.43, "gamma": 90.74}, "sites": [["Au", "1a", 0, 0, 0], ["Se", "2i", 0.3501, 0.2296, 0.2269], ["Br", "2i", 0.0964, 0.4946, 0.2089], ["Br", "2i", 0.2554, 0.196, 0.4719], ["Br", "2i", 0.3099, 0.15, 0.837]], "relaxed_in": "r²SCAN+rVV10", "before_relaxation": {"source": "a calculated one, made by putting other elements into a structure from the Materials Project or the Crystallography Open Database and relaxing it with the learned potential PET-OMat", "space_group": "P-1", "cell": {"a": 5.015, "b": 7.694, "c": 9.478, "alpha": 104.65, "beta": 95.06, "gamma": 91.64}, "sites": [["Au", "1a", 0, 0, 0], ["Se", "2i", 0.3229, 0.2127, 0.2007], ["Br", "2i", 0.0902, 0.4799, 0.2093], ["Br", "2i", 0.2738, 0.1726, 0.4367], ["Br", "2i", 0.3196, 0.1299, 0.8561]]}}, "values": {"formation_energy_eV_per_atom": -0.123, "energy_above_hull_meV_per_atom": 42, "cohesive_energy_eV_per_atom": 2.14, "band_gap_eV": 0.17, "gap_is_direct": false, "least_direct_gap_eV": 0.39, "density_g_per_cm3": 5.02, "volume_Å3_per_atom": 30.69, "magnetic_order": "antiferromagnetic", "kind_of_order_is_decided_in_this_method": true, "net_moment_μB_per_formula_unit": 0.0, "formation_energy_with_spin_orbit_eV_per_atom": -0.12, "band_gap_with_spin_orbit_eV": 0.17, "dimensions_of_bonding": 0, "is_polar": false, "nearest_neighbours_Å": {"Se–Br": 2.33, "Au–Br": 2.54}, "neighbours": {"Au": "4 Br (2 at 2.54 and 2 at 3.38 Å) and 2 Se at 2.58 Å [AuBr₂Se₂ square, angles 81 to 99°; 2 more Br at 3.81 Å]", "Se": "2 Br at 2.33 and 2.34 Å (101° apart) and 1 Au at 2.58 Å", "Br1": "1 Se at 2.34 Å", "Br2": "1 Se at 2.33 Å", "Br3": "2 Au at 2.54 and 3.38 Å (90° apart)"}, "lowest_mixture_of_other_formulas": [{"formula": "SeBr4", "space_group": "C2/c", "share_of_atoms": 0.556, "formation_energy_eV_per_atom": -0.154, "structure_is_by_analogy": true}, {"formula": "AuSeBr", "space_group": "Pnma", "share_of_atoms": 0.25, "formation_energy_eV_per_atom": -0.186, "structure_is_from": "the Materials Project"}, {"formula": "AuSeBr5", "space_group": "P2_1/c", "share_of_atoms": 0.194, "formation_energy_eV_per_atom": -0.17, "structure_is_by_analogy": true}], "energy_above_that_mixture_meV_per_atom": 42}, "notes_on_the_results": {"notes": ["DFT reaches this structure both by itself and after a learned potential has taken the relaxation's first steps. No distortion of lower symmetry was looked for, except any that an order of spins or orbitals brings, so the crystal may be unstable against one.", "Through its 4 Br, Au shares edges with 2 Au. That count leaves out Se.", "The strongest bonds, judged by their lengths, form separate AuSe₂Br₆ groups, and the shortest contact between those is Se–Br at 3.25 Å.", "Spin–orbit coupling changes the gap by at most a third, and on average narrows the direct gaps by under a third of the least one, so the bands are taken not to be inverted by it.", "In r²SCAN+rVV10, a gap as narrow as this crystal's is often half the real one, or less."]}, "run_times": {"relaxation_and_ground_state": ["r²SCAN+rVV10 single point, 6 runs (9 atoms): from 15 s (72 k-points, light settings) to 23 s (30 k-points, spin-polarised) on 4 vCPUs (Intel Xeon), summing to 1.9 min.", "r²SCAN+rVV10 single point, 16 runs (light settings): from 6 s (9 atoms, 84 k-points) to 19 s (18 atoms, 42 k-points, spin-polarised) on 16 vCPUs, summing to 3.2 min.", "r²SCAN+rVV10 relaxation, 12 runs: from 17 s (9 atoms, 63 k-points, spin-polarised, 2 steps) to 1.9 min (9 atoms, 144 k-points, spin-polarised, 12 steps) on 16 vCPUs (Intel Xeon), summing to 11 min.", "r²SCAN+rVV10 single point with band energies, 5 runs (18 atoms, spin-polarised): from 21 s (36 k-points, bands at 16 k-points) to 2.1 min (180 k-points, bands at 180 k-points) on 16 vCPUs, summing to 6.6 min.", "r²SCAN+rVV10+SOC single point with band energies, 2 runs (18 atoms, 36 k-points): 70 s (with a search for the band edges over many further k-points) and 2.5 min (bands at 16 k-points) on 16 vCPUs (Intel Xeon).", "Together these used 6.6 vCPU-hours."]}}